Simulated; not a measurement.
{"formula": "AgICl", "space_group": "C2/m", "property": "electric field gradients and quadrupole couplings", "method": {"name": "r²SCAN+rVV10", "program": "dft", "known_error": "In our tests on 74 crystals, 83 quadrupole couplings of various elements lay typically 10% from the measured ones, and within 25% four times in five, though small ones can be far off."}, "notes": ["The gradients are for atoms at rest. Vzz is the tensor's principal value of largest size. A coupling is the size of eQVzz/h, for the isotope's tabulated quadrupole moment Q (Stone, IAEA, INDC(NDS)-0833, 2021).", "Spin–orbit coupling is left out, which can move the gradients at and beside I. In our tests it moved some heavy elements' by next to nothing, and Bi's in Bi₂Se₃ by over half."], "caution": "Some of these results are doubtful; see the notes after them.", "structure": {"cell": {"a": 12.07, "b": 3.919, "c": 7.197, "beta": 89.81}, "sites": [["Ag", "4i", 0.2458, 0, 0.2703], ["I", "4i", 0.3959, 0, 0.874], ["Cl", "4i", 0.1377, 0, 0.6283]], "relaxed_in": "r²SCAN+rVV10", "starting_structure": "a calculated one from the Alexandria database"}, "values": {"sites": {"Ag": {"Vzz_1e21_V_per_m2": 1.84, "asymmetry": 0.46}, "I": {"Vzz_1e21_V_per_m2": -63.5, "asymmetry": 0.88, "isotope": "127I", "quadrupole_coupling_size_MHz": 1057, "highest_NQR_line_MHz": 285}, "Cl": {"Vzz_1e21_V_per_m2": -7.86, "asymmetry": 0.41, "Vzz_axis": "at 87° to its shortest bond (to Ag)", "isotope": "35Cl", "quadrupole_coupling_size_MHz": 15.5, "highest_NQR_line_MHz": 7.98}}}, "ground_state": {"method": "r²SCAN+rVV10", "program": "dft", "energy_above_hull_meV_per_atom": 55, "magnetic_order": "none"}, "notes_on_the_results": {"notes": ["By Löwdin's projections, Cl's p orbital along the axis of Vzz holds 1.94 electrons, and the two across it 1.81 each on average. These counts move charge from anions to cations, so they compare only between sites with like neighbours, and to about 0.03 electron. In our tests an imbalance of under 0.2 electron followed the gradient poorly.", "At Ag and I, a coarser mesh of k-points may change the gradient by up to a quarter, or by 0.04 × 10²¹ V/m² where it is small.", "Where the asymmetry is near 1, Vzz's sign and axis say little.", "The remaining notes are on the crystal's structure and ground state.", "The crystal's strongest bonds, judged by their lengths, formed layers before its relaxation, and now form a three-dimensional network.", "The ground state's bands, in r²SCAN+rVV10, touch or overlap only slightly, and that functional can close a real gap.", "Spin–orbit coupling takes the ground state's density of states at the Fermi level from 0.16 to 0.21 per eV per atom."]}, "run_times": {"this_property": ["r²SCAN+rVV10 single point with electric field gradients, 2 runs (6 atoms): 19 s (1,120 k-points) and 30 s (2,352 k-points) on 16 vCPUs (Intel Xeon).", "r²SCAN+rVV10 single point (6 atoms, 540 k-points): 14 s on 16 vCPUs (Intel Xeon).", "Together these used 17 vCPU-minutes."]}}